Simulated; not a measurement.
{"formula": "ZnAu2(CN)4", "space_group": "C2/c", "property": "surface energy and band edges", "of": {"face": "(1 1 1)", "terminations": ["N (out of AuN), with ZnCN at 0.99 Å, CN at 1.21 Å, AuC (out of AuC2) at 1.34 Å, CN at 1.51 Å, Zn (out of ZnCN) at 1.75 Å, Au at 2.05 Å, N at 2.24 Å, Au (out of AuN) at 2.71 Å and C at 2.81 Å beneath it as cut", "N (out of AuN), with CN (out of ZnCN) at 1.00 Å, C (out of AuC2) at 1.32 Å, Au at 2.05 Å, N at 2.24 Å, Au (out of AuN) at 2.71 Å and C at 2.81 Å beneath it as cut"]}, "method": {"name": "r²SCAN on a slab", "program": "dft"}, "notes": ["The cut isn't flat, but goes round some atoms.", "The cut breaks 3.8 Zn–N (1.95 to 1.96 Å) bonds per nm², for the two new faces together.", "The slab's two sides differ, so its energy and stress are their means, and any pair of numbers is in the order of the terminations.", "The slab is bare and stoichiometric. A learned potential (PET-OMat) chose its cut.", "The values leave out spin–orbit coupling.", "The remaining notes are on the crystal's structure and ground state.", "A real form can lie above another if it is made at high pressure or temperature. DFT can also misrank two forms, as r²SCAN puts rutile above anatase, and hcp Co above bcc.", "The gap in r²SCAN is typically 20 to 30% too narrow, by our tests.", "With spin–orbit coupling a gap in r²SCAN is usually too narrow, so it needn't be nearer the real one than the gap without."], "caution": "Some of these results are doubtful; see the notes after them.", "values": {"mean_surface_energy_J_per_m2": null, "ionisation_energy_eV": null, "electron_affinity_eV": null}, "structure": {"cell": {"a": 9.993, "b": 10.683, "c": 15.686, "beta": 98.73}, "sites": [["Zn", "8f", 0.228, 0.4676, 0.2432], ["Au", "4a", 0, 0, 0], ["Au", "4c", 0.25, 0.25, 0], ["Au", "8f", 0.079, 0.3025, 0.5095], ["C", "8f", 0.0081, 0.3781, 0.0995], ["C", "8f", 0.0881, 0.0051, 0.3956], ["C", "8f", 0.1613, 0.2257, 0.6192], ["C", "8f", 0.2247, 0.3428, 0.8898], ["N", "8f", 0.0685, 0.4202, 0.1618], ["N", "8f", 0.1428, 0.0042, 0.3357], ["N", "8f", 0.2069, 0.1722, 0.681], ["N", "8f", 0.2131, 0.4003, 0.8266]], "relaxed_in": "r²SCAN", "starting_structure": "a measured one from the Crystallography Open Database", "slab": {"atoms": 132, "thickness_A": 18.9, "surface_cell": {"a": 7.31, "b": 17.98, "gamma": 93.6}}}, "ground_state": {"method": "r²SCAN", "program": "dft", "energy_above_hull_meV_per_atom": 281, "magnetic_order": "none"}, "notes_on_the_results": {"notes": ["As cut, the slab has an electric field inside, from a polar cut or from charge that passes between its sides, and it wasn't relaxed. Another termination of this face needn't have one. Such a field tilts a slab's levels, and makes its energy depend on its thickness. So its figures are unreliable, and none is given as a value.", "The remaining notes are on the crystal's structure and ground state.", "Another structure of this formula, one from the Materials Project in space group P6_422, lies 8 meV per atom below the crystal.", "The ground state's band edges weren't searched for again with spin–orbit coupling, so its gap with that may be too wide."], "on_the_method": {"known_error": "None applies, since it gives no value."}}, "run_times": {"this_property": ["The learned potential PET-OMat, first guess at the structure, which DFT may not use (44 atoms): 16 s on 4 vCPUs (AMD EPYC).", "The learned potential PET-OMat, screening and relaxations of candidate slabs, 7 runs: from 7 s (at most 128 atoms) to 16 min (at most 200 atoms, 9 faces) on 16 vCPUs, summing to 37 min.", "r²SCAN single point, 23 runs: from 14 s (44 atoms, 18 k-points) to 28 min (132 atoms, 32 k-points, cell with vacuum) on 16 vCPUs (Intel Xeon), summing to 2.4 h.", "r²SCAN relaxation in a fixed cell (88 atoms, 9 k-points, cell with vacuum, 29 steps): 7.0 min on 16 vCPUs (Intel Xeon).", "r²SCAN single point with band energies (44 atoms, 12 k-points, bands at 1 k-point): 21 s on 16 vCPUs (Intel Xeon).", "r²SCAN single point with band energies (44 atoms, 9 k-points, bands at 1 k-point): 29 s on 4 vCPUs (Intel Xeon).", "HSE06 single point with band energies (44 atoms, 9 k-points, bands at 2 k-points): 34 s on 32 vCPUs (Intel Xeon).", "Together these used 51 vCPU-hours.", "These runs were for 7 cuts of its faces together."]}}